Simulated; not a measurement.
{"formula": "SrAl2O4", "space_group": "P2_1", "property": "barrier to an ion's migration", "of": {"ion": "Sr", "charge": 2, "mechanism": "interstitial", "path": "the easiest"}, "method": {"name": "HSE06 in a supercell, on paths from nudged elastic bands in the learned potential PET-MAD", "program": "The DFT code, with UPET 0.3.1 and ASE 3.30 for the paths", "known_error": "In our tests on 21 barriers of charged defects in insulators, nearly all of them vacancies, HSE06 missed the measured one by 0.16 eV on average and was too low in 17, where r²SCAN missed by 0.13 eV."}, "notes": ["The barrier is the least energy, above the lowest form of one isolated interstitial, at which the hops that were found join into an endless path. The energy to make the interstitial, its binding to other defects, and zero-point motion are left out.", "The potential's own figures and the hops' lengths come from structures that the learned potential PET-MAD relaxed and DFT didn't. The potential was trained on r²SCAN, and has no notion of charge.", "HSE06 samples the supercell's whole zone with one special k-point.", "Within one search, any second potential only recalculates the energies, with no atom moved, and its figures aren't given here.", "The search follows a limited number of forms and hops, and can miss a lower path.", "Fixed settings of the search for hops, unless a run says otherwise: BFGS relaxes the defect's forms to 0.015 eV/Å or for 150 steps, whichever comes first. Each hop is first relaxed halfway along, in up to 5 of the roomiest ways past the atoms in between. Only hops that may bear on a barrier, and a few more, get a band, by one of those ways. Another way gets one only if its middle lies below that band's top, so a lower way can be missed. A band starts with 5 to 9 images between its ends, and has springs of 1 eV/Å² and the improved tangent. FIRE moves it to 0.3 eV/Å or for 25 steps, and then, with its top image climbing and looser limits for the others, to 0.04 eV/Å or for 80 steps. A band that passes a resting place is split there. A top image that hasn't settled is then moved on its own, by BFGS. A hop is given up if its ends relax to other places, if over 0.12 eV/Å is left on its top image, or if an atom jumps over 2.2 Å between images. In a larger cell BFGS relaxes each form and saddle to 0.01 eV/Å or for 110 steps, with a saddle kept from moving along its unstable mode, or along its band if none is found. It counts as lost there if its fastest atom's distance to one of its 4 nearest neighbours changes by over 0.3 Å. Any band still running 120 minutes into the search is stopped, and so is any relaxation at 180 minutes.", "Fixed settings of the denser bands in PET-MAD: up to 12 hops that still have no saddle, and may decide the easiest path or the barrier that was asked for, get such bands from two starts, and keep the lower. Those have 7 to 35 images between their ends, whatever number the run has set, and springs of 5 eV/Å². FIRE moves them whole for up to 250 steps, and only then do their top images climb, by BFGS. They are given up 220 minutes into the search, and in this potential the search's other two limits on time are 180 minutes longer than usual.", "Fixed settings of DFT's correction of a hop: it takes up to 10 quasi-Newton steps, which start from the potential's force constants and move no atom over 0.2 Å. They end once the next is predicted to change the energy by under 0.02 eV, or 0.06 after the last that is allowed, and that change is added. A saddle whose first forces reach 0.15 eV/Å (rms) is also tested by a step off it, if any step is left. HSE06 takes its own such steps after the semilocal functional's, from that one's geometry and force constants wherever it has settled the cell.", "The remaining notes are on the crystal's structure and ground state.", "The gap in r²SCAN is typically 20 to 30% too narrow, by our tests."], "caution": "Some of these results are doubtful; see the notes after them.", "structure": {"cell": {"a": 5.164, "b": 8.808, "c": 8.445, "beta": 93.5}, "sites": [["Sr", "2a", 0.199, 0, 0.0303], ["Sr", "2a", 0.2516, 0.9929, 0.4898], ["Al", "2a", 0.2, 0.323, 0.32], ["Al", "2a", 0.2222, 0.3247, 0.7082], ["Al", "2a", 0.2713, 0.6547, 0.2], ["Al", "2a", 0.2883, 0.662, 0.8099], ["O", "2a", 0.0623, 0.1985, 0.8287], ["O", "2a", 0.0979, 0.8276, 0.7941], ["O", "2a", 0.1016, 0.5093, 0.7322], ["O", "2a", 0.1181, 0.275, 0.5131], ["O", "2a", 0.3439, 0.5027, 0.3282], ["O", "2a", 0.3541, 0.6064, 0.0082], ["O", "2a", 0.4083, 0.1769, 0.2687], ["O", "2a", 0.4369, 0.8218, 0.2639]], "relaxed_in": "r²SCAN", "starting_structure": "a measured one from the Crystallography Open Database"}, "values": {"barrier_eV": 1.22, "path_crosses_the_crystal": "along b", "hops_calculated_in_DFT": [{"between": "form B and form B", "atoms_move_by_Å": [2.92, 2.71], "saddle_above_the_lowest_form_eV": 1.22}, {"between": "form A and form A", "atoms_move_by_Å": [3.01, 2.99], "saddle_above_the_lowest_form_eV": 1.32}, {"between": "form B and form B", "atoms_move_by_Å": [3.29, 2.71], "saddle_above_the_lowest_form_eV": 1.4}], "energy_above_the_lowest_form_eV": {"form A": 0.0, "form B": 0.4}, "neighbours_of_the_ion_that_moves_farthest": {"at_the_limiting_saddle": "7 O at 2.36 to 2.71 Å and 4 Al at 2.80 to 3.13 Å", "nearest_other_atom_there": "Al at 3.28 Å", "nearest_O_there_had_they_not_moved": "2.17 to 3.07 Å"}, "by_the_learned_potential_alone": {"barrier_without_size_correction_eV": null, "energies_along_the_limiting_hop_without_size_correction_eV": [0.44, 0.63, 0.95, 1.14, 1.09, 1.04, 0.95, 0.66, 0.44], "limiting_hop_bows_by_Å": 0.2}}, "ground_state": {"method": "r²SCAN", "program": "dft", "energy_above_hull_meV_per_atom": 0, "magnetic_order": "none"}, "notes_on_the_results": {"notes": ["The supercell has 56 atoms and repeats every 9.6 Å, with the crystal's lattice held. The interstitial is made by adding Sr²⁺, against a uniform background charge, so no polaron goes with it. The lattice is r²SCAN's, and HSE06's own could give another barrier. The potential has no notion of charge, so its own energies may be those of another charge.", "As the potential relaxes it in this supercell, without DFT, the interstitial can rest in several forms. Form A is at (0.31, 0.34, 0.02), with 7 O at 2.43 to 2.80 Å and 5 Al at 2.82 to 3.29 Å. Form B, which is 0.44 eV higher, is at (0.69, 0.17, 0.48), with 6 O at 2.35 to 2.67 Å, 3 Al at 2.81 to 3.12 Å and 3 Sr at 3.11 to 3.49 Å.", "The search found no way from form A onto the endless path that is as low as the path itself, whose forms lie about 0.4 eV or more above that one. That difference is part of the barrier, which therefore suits interstitials that have had time to settle among their forms. One that is already on the path moves more easily.", "The barrier isn't corrected for the strain between the defect and its periodic copies, which is often worth 0.1 eV. The potential's correction, from a cell of 280 atoms (16.3 Å), wasn't applied, since its energies shift there against each other by up to 0.46 eV, which is more than strain would explain, so the cell's size may matter more than usual. With the larger cell's energies, the potential's own barrier would go from 1.14 to 1.31 eV. No elastic band was run there, and its forms and saddles were only relaxed again, so one of them may have turned into another. By a sum over point charges, the charge's interaction with its copies makes the barrier too high by about 0.6 eV divided by the static permittivity, which wasn't calculated.", "For comparison, r²SCAN by the DFT code puts the limiting saddle 1.27 eV above the same form of the interstitial, in the same supercell, where HSE06 has 1.22.", "On the interstitial as r²SCAN had relaxed it, HSE06 found forces of 0.07 eV/Å (rms), and took 1 step, which moved atoms by up to 0.06 Å. On the saddle as r²SCAN had relaxed it, HSE06 found forces of 0.07 eV/Å (rms), and took 1 step, which moved atoms by up to 0.11 Å.", "Of 41 candidate hops, the potential has a finished band for 35. The search dropped 1 of the 41 beforehand, for lying over about 5 eV halfway or for sliding to another resting place. With no correction for the cell's size, it has the limiting hop's top at 1.14 eV. The lowest hops that this calculation left to the potential are one from form A to form A, in which 2 atoms move together, by 3.01 and 2.98 Å, with its top at 1.56 eV; one from form B to form B, in which 2 atoms move together, by 3.29 and 2.92 Å, at 1.58 eV; one from form A to form A, in which 2 atoms move together, by 2.99 and 2.98 Å, at 1.58 eV. Those with no finished band include one from form A to form B, in which 2 atoms move, by 5.20 and 2.71 Å, whose roughly relaxed middle lies at 1.02 eV.", "The potential's own barrier has no value, since the interstitial's forms shift against each other by 0.22 eV between supercells of 56 and 280 atoms. Taken as they stand, its energies give 1.14 eV in this supercell."]}, "run_times": {"this_property": ["HSE06 single point (28 atoms, 12 k-points): 18 s on 16 vCPUs (AMD EPYC).", "r²SCAN single point (28 atoms, 12 k-points): 16 s on 4 vCPUs (Intel Xeon Platinum 8488C).", "The learned potential PET-MAD, relaxations and nudged elastic bands for an interstitial's hops, then single points of the smaller cell in PET-OMat (57 atoms, at least 35 paths, minima and saddles relaxed again with 281 atoms): 4.9 h on 16 vCPUs (AMD EPYC).", "The learned potential PET-MAD, finite-difference Hessian to precondition DFT's steps, 5 runs (57 atoms): 46 to 72 s each on 4 vCPUs (AMD EPYC), summing to 5.0 min.", "r²SCAN single point, 14 runs (57 atoms, 1 k-point, charged cell): 14 to 19 s each on 4 vCPUs (AMD EPYC), summing to 3.8 min.", "HSE06 single point, 9 runs (57 atoms, 1 k-point, charged cell): 21 to 25 s each on 16 vCPUs (AMD EPYC), summing to 3.5 min.", "Together these used 80 vCPU-hours."]}}